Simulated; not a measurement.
{"formula": "HfTi4Ni", "space_group": "P4/mmm", "property": "Bader charges", "method": {"name": "r²SCAN, with Bader's analysis of an all-electron density by linearised augmented plane waves (LAPW), on the structure that was relaxed by PAW", "program": "The DFT code, after a first analysis in the DFT code", "known_error": "LAPW is used since a first analysis by PAW showed a very flat density between the atoms. There a small change of the density can create, remove or multiply the electrons outside the atoms, and the DFT code warns that even a small error or strain can change an atom's charge by over 1 e. We give no figure for LAPW's own error, and these values are for one functional, one volume and one k-mesh, and for its default basis. A larger basis can still change or remove a faint maximum."}, "notes": ["Sites are numbered by element in the order of the structure's list, and are given only where an element's atoms differ by 0.05 e or more.", "A Bader charge is not an oxidation state: in a salt it's usually smaller, and in an alloy it also counts how the atoms share the space.", "Our own script averages the atoms' charges, and gives any maximum of the density on a bond between two like atoms of a non-metal or metalloid to those atoms.", "Electrons between the atoms, as in an electride, count as an atom's unless the density has a maximum there.", "The values leave out spin–orbit coupling."], "values": {"mean_charges_e": {"Hf": -0.36, "Ti": 0.55, "Ni": -1.46}, "charges_of_unlike_sites_e": {"Ti1": 0.71, "Ti2": 0.4}, "mean_basin_volumes_Å3": {"Hf": 23.4, "Ti": 14.3, "Ni": 17.9}, "electrons_outside_the_atoms_per_formula_unit": 0.4}, "structure": {"cell": {"a": 2.982, "c": 11.273}, "sites": [["Hf", "1a", 0, 0, 0], ["Ti", "2g", 0, 0, 0.3646], ["Ti", "2h", 0.5, 0.5, 0.1982], ["Ni", "1d", 0.5, 0.5, 0.5]], "relaxed_in": "r²SCAN", "starting_structure": "a calculated one from the Alexandria database"}, "ground_state": {"method": "r²SCAN", "program": "dft", "energy_above_hull_meV_per_atom": 83, "magnetic_order": "none"}, "notes_on_the_results": {"notes": ["The density has maxima away from the nuclei, whose 0.40 electrons per formula unit belong to no atom.", "Those maxima are faint: on the way to a nearby nucleus the density falls by at most 0.23%. The charges of a formula unit's atoms add up to the electrons outside the atoms, and so depend on them too.", "No other run in this record confirms LAPW's figures."]}, "run_times": {"this_property": ["r²SCAN single point with Bader charges (6 atoms, 864 k-points): 53 s on 4 vCPUs (Intel Xeon).", "r²SCAN all-electron LAPW single point with Bader charges (6 atoms, 864 k-points): 3.3 min on 4 vCPUs (Intel Xeon).", "Together these used 17 vCPU-minutes."]}}